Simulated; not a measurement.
{"formula": "ZnGeP2", "space_group": "I-42d", "property": "the electronic permittivity and Born charges in a chosen functional, on the same structure", "method": {"name": "the electrons' response, starting from the crystal as relaxed in r²SCAN", "program": "our DFT code", "settings": {"functional": "pbesol"}, "run_in": "PBEsol", "as_run": ["Our DFT code calculated the response to a field by perturbation theory in PBEsol, on the structure from r²SCAN."], "by_quantity": ["birefringence: PBEsol, on the structure from r²SCAN, of the electrons alone, at long wavelengths; in size", "electronic permittivity: PBEsol, on the structure from r²SCAN", "refractive index: PBEsol, on the structure from r²SCAN, of the electrons alone, at long wavelengths"], "in_general": "Perturbation theory in the chosen functional, with no U, gives the electrons' response to a uniform field, with local fields and exchange and correlation. The structure and magnetic order stay the ground state's, so a difference between functionals is the electrons' alone. Against about 20 crystals' measurements, the mean permittivity in PBEsol was typically 10% high, in r²SCAN 4% high and in HSE06 2% off, more at narrow gaps. Our DFT code, or in a repeat VASP, gives the permittivity and the Born charges, and our own scripts impose the crystal's symmetry and the charges' sum rule, and take square roots for the indices."}, "notes": ["Our DFT code calculated the response to a field by perturbation theory in PBEsol, on the structure from r²SCAN."], "values": {"electronic_permittivity_in_PBEsol": 12.29, "refractive_index_in_PBEsol": 3.506, "birefringence_in_PBEsol": 0.047}, "structure": {"cell": {"a": 5.447, "c": 10.73}, "sites": [["Zn", "4a", 0, 0, 0], ["Ge", "4b", 0, 0, 0.5], ["P", "8d", 0.2542, 0.25, 0.125]], "relaxed_in": "r²SCAN", "starting_structure": "a measured one from the Crystallography Open Database"}, "notes_on_the_results": {"notes": ["Electronic permittivity ε∞, with the ions held: 12.18 in the plane of a and b and 12.51 along c, with a mean of 12.29. Well below the gap and above the vibrations, the mean gives a refractive index of 3.506, and the birefringence is 0.047, with the higher index for a field along c.", "Born charges in e, as means over directions: Zn +1.56, Ge +2.11, P −1.83."]}, "run_times": {"this_calculation": ["Our DFT code, PBEsol single point (8 atoms, 5×5×5 k-mesh): 7 s on 4 vCPUs (Intel Xeon).", "Our DFT code, PBEsol DFPT permittivity and Born charges with their ground state (8 atoms, 5×5×5 k-mesh, 10×10×10 non-uniform k-mesh for the field's response in a reduced basis): 1.9 min on 4 vCPUs (Intel Xeon).", "Together these used 7.9 vCPU-minutes."]}}